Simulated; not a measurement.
{"formula": "Na3Cr2MoO6", "space_group": "C2/m", "property": "Bader charges", "method": {"name": "r²SCAN+U (U = 1 eV on Cr and 2.7 eV on Mo), with Bader's analysis of the density", "program": "our DFT code", "known_error": "In our tests on over 100 crystals, our DFT code's and VASP's mean charges of an element differed by 0.01 e in the median, and by about 0.3 e at most, in perchlorates, where our DFT code's match a calculation with all the electrons."}, "notes": ["A Bader charge is not an oxidation state: in a salt it's usually smaller, and in an alloy it also counts how the atoms share the space.", "Our own script averages the atoms' charges, and gives any maximum of the density on a bond between two like atoms of a non-metal or metalloid to those atoms.", "The remaining notes are on the crystal's structure and ground state.", "The gap in r²SCAN+U may be too narrow, but a U on Mo or W can also open a gap in a crystal that is really a metal.", "r²SCAN+U can choose the wrong magnetic order, or give one to a crystal that really has none."], "caution": "The crystal's structure or ground state is in some doubt; see the notes after the results.", "values": {"mean_charges_e": {"Na": 0.86, "Cr": 1.82, "Mo": 1.87, "O": -1.35}, "mean_basin_volumes_Å3": {"Na": 7.5, "Cr": 7.9, "Mo": 12.5, "O": 12.9}}, "structure": {"cell": {"a": 5.265, "b": 9.122, "c": 5.616, "beta": 108.25}, "sites": [["Na", "2a", 0, 0, 0], ["Na", "4g", 0, 0.3336, 0], ["Cr", "4h", 0, 0.1668, 0.5], ["Mo", "2d", 0, 0.5, 0.5], ["O", "4i", 0.2181, 0, 0.7038], ["O", "8j", 0.2426, 0.325, 0.7028]], "relaxed_in": "r²SCAN+U (U = 1 eV on Cr and 2.7 eV on Mo)", "starting_structure": "a calculated one from the Alexandria database"}, "ground_state": {"method": "r²SCAN+U", "program": "our DFT code", "energy_above_hull_meV_per_atom": 5, "magnetic_order": "ferrimagnetic", "kind_of_order_is_decided_in_this_method": false}, "notes_on_the_results": {"notes": ["The remaining notes are on the crystal's structure and ground state.", "The magnetic order is undecided, since the lowest states are too close to rank with confidence.", "The gap depends on the order: in r²SCAN+U and on the same k-points, another state, with opposed spins and no net moment, has a gap that is 0.18 eV wider."]}, "run_times": {"this_property": ["Our DFT code, r²SCAN+U single point with Bader charges (12 atoms, 288 k-points, spin-polarised): 11 s on 16 vCPUs (AMD EPYC)."]}}